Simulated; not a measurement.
{"formula": "GaAlAs2", "space_group": "P-4m2", "property": "barrier to an ion's migration", "of": {"ion": "Al", "charge": 3, "mechanism": "vacancy", "path": "the easiest that leads in all three directions"}, "method": {"name": "r²SCAN in a supercell, on paths from nudged elastic bands in the learned potential PET-MAD", "program": "Our DFT code, with UPET 0.3.1 and ASE 3.30 for the paths"}, "notes": ["The barrier is the least energy, above the lowest form of one isolated vacancy, at which the hops that were found join into one network in three directions. The energy to make the vacancy, its binding to other defects, and zero-point motion are left out.", "The supercell has 64 atoms and repeats every 11.4 Å, with the crystal's lattice held. The vacancy is made by removing Al³⁺, against a uniform background charge, so no polaron goes with it. A real vacancy may take a lower charge than that.", "The potential's own values and the size corrections come from structures that the learned potential PET-MAD relaxed and DFT didn't. The potential was trained on r²SCAN, and has no notion of charge.", "Each energy has its own size correction, for the strain between the defect and its periodic copies, which the potential finds in a cell of 320 atoms. By a sum over point charges, the charge's interaction with its copies makes the barrier too high by about 2.3 eV divided by the static permittivity, which wasn't calculated.", "The search follows a limited number of forms and hops, and can miss a lower path.", "Fixed settings of the search for hops, unless a run says otherwise: BFGS relaxes the defect's forms to 0.015 eV/Å or for 150 steps, whichever comes first. A band starts with 5 to 9 images between its ends, and has springs of 1 eV/Å² and the improved tangent. FIRE moves it to 0.3 eV/Å or for 25 steps, and then, with its top image climbing and looser limits for the others, to 0.04 eV/Å or for 80 steps. A band that passes a resting place is split there. A top image that hasn't settled is then moved on its own, by BFGS. A hop is given up if its ends relax to other places, if over 0.12 eV/Å is left on its top image, or if an atom jumps over 2.2 Å between images. In a larger cell BFGS relaxes each form and saddle to 0.01 eV/Å or for 110 steps, with a saddle kept from moving along its band. Any band still running 120 minutes into the search is stopped, and so is any relaxation at 180 minutes.", "Fixed settings of DFT's correction of a hop: it takes up to 10 quasi-Newton steps, which start from the potential's force constants and move no atom over 0.2 Å. They end once the next is predicted to change the energy by under 0.02 eV, or 0.06 after the last that is allowed, and that change is added. A saddle whose first forces reach 0.15 eV/Å (rms) is also tested by a step off it, if any step is left.", "The remaining notes are on the crystal's structure and ground state.", "The gap in r²SCAN is typically 20 to 30% too narrow, by our tests."], "caution": "Some of these results are doubtful; see the notes after them.", "structure": {"cell": {"a": 4.013, "c": 5.668}, "sites": [["Ga", "1a", 0, 0, 0], ["Al", "1c", 0.5, 0.5, 0.5], ["As", "2g", 0, 0.5, 0.2507]], "relaxed_in": "r²SCAN", "starting_structure": "an ordered model of a disordered alloy, made by putting other elements into a structure from the Materials Project or the Crystallography Open Database and relaxing it with the learned potential PET-OMat"}, "values": {"barrier_in_all_three_directions_by_its_own_sites_alone_eV": 3.0, "hops_calculated_in_DFT": [{"between": "two Al sites", "length_Å": 5.67, "direction": "along c", "saddle_above_the_lowest_form_eV": 3.0}], "neighbours_of_the_moving_ion": {"at_the_limiting_saddle": "3 As at 2.34 to 2.54 Å and 4 Ga at 2.89 to 3.30 Å", "nearest_other_atom_there": "As at 3.13 Å", "nearest_As_there_had_they_not_moved": "2.14 to 2.73 Å", "nearest_As_when_it_is_on_its_lattice_site": "4 at 2.45 Å"}, "size_correction_in_the_barrier_eV": -0.08, "by_the_learned_potential_alone": {"barrier_in_all_three_directions_by_its_own_sites_alone_eV": 3.01, "energies_along_the_limiting_hop_without_size_correction_eV": [0.0, 0.03, 0.51, 2.44, 3.09, 2.92, 3.09, 2.36, 0.94, 0.13, 0.0], "limiting_hop_bows_by_Å": 0.4}}, "ground_state": {"method": "r²SCAN", "program": "our DFT code", "energy_above_hull_meV_per_atom": 4, "magnetic_order": "none"}, "repeats": [{"of": "a search for hops corrected by DFT", "report": ["Barrier for Al by vacancies, with the same supercell, vacancy and saddle calculated again in VASP: 3.00 eV. The barrier includes the same −0.08 eV for the cell's size, from structures that the potential relaxed and DFT didn't. Whether the vacancy gives up its charge to the crystal's bands was tested only in our DFT code.", "Only the lowest vacancy and the limiting saddle were repeated. The hops, and any correction for the cell's size, come from structures that the potential relaxed and DFT didn't."]}], "notes_on_the_results": {"notes": ["Only hops between Al's own sites were tried, and the limiting one is 5.67 Å long, while Ga has like sites 4.01 Å from them. A path by way of those is probably lower, so this needn't be Al's real barrier. In three zinc-blende alloys, an ion's barrier by such long hops was 1.7 to 2.3 times that by short ones, at a composition where it had most of the sites.", "The path also needs 1 other kind of hop, with a lower saddle, which this calculation left to the potential.", "In the potential, and before any correction for the cell's size, the limiting hop has a resting place on the way, 0.17 eV below the saddle.", "On the potential's vacancy and saddle, r²SCAN found forces of 0.12 eV/Å (rms). Relaxing them in r²SCAN moved atoms by up to 0.10 Å. That took 1 step for the vacancy and 1 step for the saddle.", "No barrier is given for the easiest path, since DFT didn't settle the saddle in 10 steps from the learned potential's structure.", "The potential's own barrier is rough, as any over 3 eV is, since a potential learns few cells that are so squeezed.", "In the supercell the potential has 1.54 eV for the saddle that limits its own easiest path, and on the same structures, with no atom moved, a second potential, PET-OMat, has 1.33 eV."]}, "run_times": {"this_property": ["The learned potential PET-MAD, relaxations and nudged elastic bands for a vacancy's hops (63 atoms, at least 3 paths, minima and saddles relaxed again with 319 atoms): 15 min on 16 vCPUs (AMD EPYC).", "The learned potential PET-MAD, finite-difference Hessian to precondition DFT's steps, 2 runs (63 atoms): 41 to 43 s each on 4 vCPUs.", "Our DFT code, r²SCAN single point, 4 runs (63 atoms, 1 k-point, charged cell): 21 to 37 s each on 4 vCPUs (AMD EPYC), summing to 1.9 min.", "Together these used 4.2 vCPU-hours."]}}